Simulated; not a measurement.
{"material": "amorphous SiO₂/largely crystalline HfO₂ with an oxide layer of Tl, at 3.6×10¹⁴ cations/cm²", "family": "thinner and thicker dipole layers between amorphous silica and largely crystalline hafnia", "design": {"dopant": "Tl", "codopant": null, "share": 50, "cations": 4}, "added_cations_1e14_per_cm2": {"Tl": 3.63}, "method": "Learned potentials made this structure. NEP89 quenched the two films, and PET-MAD relaxed them, and then, with every mass set to 25 u, melted the middle of the stack at 5000 K, held it at 3200 K for 4.5 ps, cooled it to 1400 K in 9 ps and then to 100 K, and relaxed it. r²SCAN at 500 eV (PAW, Γ point, dipole correction) then relaxed it for up to 12 steps, towards 0.12 eV/Å. Atoms tagged 0 stayed where the potentials put them, and those tagged 2 moved as one body. The undoped stacks' and crystalline oxides' values were calculated beforehand in the DFT code, with the same PAW files. A threshold shift is the vacuum step of a blank, which is the same stack with a layer of HfO₂, less this stack's. The blank's layer has as many cations as this one. What HSE06 adds to the blank is taken from a blank with eight. No cell was tested for whether bonds still join the silica to the hafnia.", "check_against_measurements": "At this dose the method failed its check. With La, Al and Y, mean shifts from the blank were 0.165 V off, where predicting no shift gives 0.166, though the three came out in the measured order. From the stack with no layer, which wasn't the check's zero, they were 0.05 V off. The measured values were interpolated or scaled from other doses, and the other elements and quantities are unchecked at this one. No measured shift was compared for Tl.", "limits": "There is no silicon channel, gate metal or fixed charge, and the layer was put at the interface by hand. The potentials have no explicit long-range electrostatics. PET-MAD's energies favour large dipoles more than r²SCAN's do, so it probably exaggerates differences between layers. The slab's free faces can set its gap. The melt's height is fixed by an assumed volume for each oxide, which the added thickness mostly repeats.", "note": "This is one small glass. Its step scatters from glass to glass by 0.6 to 1.2 V, depending on the layer, so only the mean of many is a prediction. A state's shares are as the DFT code divides it among the atoms, and another division would give other shares.", "zero_of_the_shifts": "The blank only adds HfO₂ to HfO₂, which should shift nothing, yet its vacuum step lies 0.21 ± 0.05 V from that of the stack with no layer, for an unknown cause. So the zero of these shifts is unsure by about that much, and those from the blank were mostly more negative than the measured ones.", "threshold_shift_of_all_cells_V": {"mean": -0.675, "standard_error": 0.078, "cells": 127, "mean_from_the_stack_with_no_layer": -0.463}, "r2SCAN": {"vacuum_step_hafnia_less_silica_eV": -1.149, "slab_gap_eV": 3.564, "highest_filled_state_shares": {"O": 0.62, "Si": 0.03, "Hf": 0.01, "Tl": 0.34}, "lowest_empty_state_shares": {"O": 0.43, "Si": 0.01, "Hf": 0.24, "Tl": 0.33}, "threshold_shift_V": -0.28, "largest_force_left_eV_per_angstrom": 0.096, "dopants": {"Tl": {"effective_coordination_number": 3.14, "oxygen_bond_angstrom": 2.58, "share_of_its_oxygens_on_Si": 0.4, "share_of_its_oxygens_on_Hf": 0.6}}, "Si_O_Si_bridges": 46, "oxygens_on_one_Si": 4, "O_O_bonds": 0}, "structure_from_the_learned_potentials": {"cell_angstrom": [10.5, 10.5, 28.0], "elements": "O O O O O Si Si O O O O O O O Si O O Si O O O Si Si Si Si O O Si O O O Si O Si O O O O O O O Si O O O Si O Si O O Si Si O O Si O Si O O Si Si O O O Si O Si O O Si O Si O O O O Hf Hf O Hf Hf O O O O O O O O Hf O O Hf Hf O Hf O Hf Hf O O O Hf O Hf Hf O Hf O Hf O O O O Hf O Hf Hf O Hf O Hf O Hf O O O O O O O O O O O O O O O Hf Hf Hf O O Tl Tl Tl O O Tl", "tags": "000100001100000111100001011101001111100100100110101111101101001110011110211212212211111222212122211111211222112122121222111211122212112221212112111111", "positions_angstrom": [[8.595, 2.858, 5.243], [7.49, 2.323, 7.554], [4.572, 2.184, 7.838], [4.656, 6.298, 11.858], [8.938, 7.068, 8.495], [7.246, 3.088, 6.145], [4.482, 1.883, 6.249], [7.182, 4.684, 6.427], [7.952, 2.91, 11.639], [4.654, 0.026, 9.53], [0.291, 10.341, 7.908], [3.583, 8.041, 5.792], [9.866, 8.601, 6.202], [5.073, 6.066, 6.356], [10.054, 2.414, 5.846], [10.103, 4.417, 11.551], [2.003, 5.544, 12.006], [4.818, 1.616, 9.326], [3.774, 2.214, 10.428], [5.875, 2.416, 5.565], [7.478, 7.368, 6.393], [3.532, 6.531, 6.396], [8.811, 2.454, 8.476], [4.437, 7.907, 12.045], [6.568, 6.095, 6.93], [8.824, 3.801, 9.312], [2.058, 10.063, 10.35], [4.1, 2.324, 12.011], [2.935, 6.519, 7.916], [3.46, 4.934, 9.927], [10.207, 0.818, 5.508], [3.209, 9.513, 6.379], [4.049, 3.923, 12.341], [10.006, 7.956, 12.726], [0.594, 9.161, 12.561], [0.433, 1.184, 11.665], [8.958, 1.15, 9.379], [2.65, 5.409, 5.582], [6.499, 6.269, 8.551], [6.319, 1.975, 9.84], [4.184, 0.282, 6.004], [2.167, 3.931, 6.123], [0.97, 5.652, 9.6], [8.343, 9.506, 8.021], [10.048, 2.59, 7.456], [7.7, 6.751, 9.556], [5.652, 1.865, 12.321], [9.527, 10.202, 8.918], [7.883, 5.608, 10.732], [0.786, 3.398, 5.42], [3.526, 5.198, 11.517], [0.691, 10.198, 11.259], [10.022, 9.517, 10.276], [3.847, 8.32, 10.578], [0.608, 5.66, 11.177], [2.064, 4.099, 7.757], [3.366, 9.532, 9.588], [3.568, 7.994, 13.407], [1.741, 9.798, 5.784], [8.653, 4.169, 10.849], [8.673, 8.107, 7.226], [3.147, 9.31, 7.982], [10.275, 6.985, 11.459], [5.845, 8.67, 12.367], [7.287, 9.013, 11.689], [3.262, 2.797, 5.718], [2.335, 5.307, 8.828], [7.326, 8.129, 10.326], [7.418, 0.133, 11.497], [6.911, 1.659, 11.315], [8.476, 8.54, 12.679], [0.245, 10.005, 6.318], [3.933, 2.813, 22.69], [4.533, 9.818, 19.019], [5.634, 2.793, 15.182], [1.492, 2.812, 22.75], [9.009, 0.798, 18.549], [2.641, 4.562, 22.325], [9.141, 8.062, 20.736], [4.007, 8.502, 15.301], [0.053, 6.311, 21.226], [9.182, 9.817, 22.686], [4.877, 4.677, 17.039], [5.017, 2.833, 19.087], [2.802, 8.524, 16.814], [5.243, 7.709, 16.718], [4.482, 10.286, 14.951], [9.181, 2.816, 22.689], [6.74, 2.814, 22.743], [2.64, 1.062, 22.324], [6.421, 1.064, 20.925], [10.359, 6.289, 19.175], [7.887, 4.564, 22.317], [3.66, 4.682, 18.675], [1.492, 9.81, 22.749], [0.054, 2.814, 21.22], [9.144, 1.07, 20.732], [3.961, 1.707, 15.02], [3.612, 1.132, 18.684], [8.046, 9.515, 18.27], [1.916, 0.715, 17.845], [9.982, 1.128, 16.847], [2.64, 8.061, 22.326], [10.108, 4.742, 16.713], [1.034, 2.361, 17.225], [5.302, 6.314, 21.216], [6.417, 4.564, 20.926], [7.888, 8.063, 22.318], [10.139, 7.061, 14.064], [6.02, 2.817, 17.219], [3.893, 1.064, 20.738], [7.38, 1.505, 17.656], [6.741, 6.314, 22.742], [3.934, 9.816, 22.696], [9.465, 8.145, 18.602], [3.892, 8.068, 20.739], [6.407, 6.059, 17.25], [7.89, 1.064, 22.316], [1.169, 1.063, 20.934], [0.056, 9.812, 21.219], [10.055, 8.02, 16.68], [9.249, 4.705, 18.551], [5.27, 6.388, 19.045], [5.303, 2.814, 21.217], [2.22, 2.461, 15.64], [7.371, 4.258, 17.854], [10.113, 2.832, 18.936], [1.167, 4.564, 20.939], [1.494, 6.311, 22.757], [3.936, 6.314, 22.693], [10.438, 9.831, 19.152], [6.741, 9.815, 22.744], [2.438, 3.143, 18.505], [2.685, 6.351, 18.561], [9.138, 4.57, 20.733], [3.89, 4.568, 20.736], [9.182, 6.313, 22.697], [8.212, 6.591, 17.949], [1.169, 8.058, 20.937], [3.9, 7.934, 18.456], [5.302, 9.815, 21.22], [9.396, 6.4, 15.797], [7.442, 6.168, 15.484], [6.418, 8.065, 20.927], [7.283, 10.014, 15.962], [6.493, 4.596, 13.631], [0.851, 9.804, 15.594], [3.216, 1.606, 13.107], [4.546, 1.392, 16.993], [0.187, 2.417, 13.546]]}, "structure_after_r2SCAN": {"cell_angstrom": [10.5, 10.5, 28.0], "elements": "O O O O O Si Si O O O O O O O Si O O Si O O O Si Si Si Si O O Si O O O Si O Si O O O O O O O Si O O O Si O Si O O Si Si O O Si O Si O O Si Si O O O Si O Si O O Si O Si O O O O Hf Hf O Hf Hf O O O O O O O O Hf O O Hf Hf O Hf O Hf Hf O O O Hf O Hf Hf O Hf O Hf O O O O Hf O Hf Hf O Hf O Hf O Hf O O O O O O O O O O O O O O O Hf Hf Hf O O Tl Tl Tl O O Tl", "tags": "000100001100000111100001011101001111100100100110101111101101001110011110211212212211111222212122211111211222112122121222111211122212112221212112111111", "positions_angstrom": [[8.595, 2.858, 5.243], [7.49, 2.323, 7.554], [4.572, 2.184, 7.838], [4.549, 6.486, 12.014], [8.938, 7.068, 8.495], [7.246, 3.088, 6.145], [4.482, 1.883, 6.249], [7.182, 4.684, 6.427], [7.918, 2.974, 11.662], [4.652, 0.082, 9.522], [0.291, 10.341, 7.908], [3.583, 8.041, 5.792], [9.866, 8.601, 6.202], [5.073, 6.066, 6.356], [10.054, 2.414, 5.846], [10.09, 4.459, 11.555], [2.014, 5.5, 12.045], [4.808, 1.672, 9.348], [3.767, 2.273, 10.454], [5.875, 2.416, 5.565], [7.478, 7.368, 6.393], [3.532, 6.531, 6.396], [8.811, 2.454, 8.476], [4.415, 8.11, 12.102], [6.568, 6.095, 6.93], [8.82, 3.796, 9.324], [2.055, 10.154, 10.309], [4.125, 2.451, 12.031], [2.935, 6.519, 7.916], [3.484, 5.037, 9.945], [10.207, 0.818, 5.508], [3.209, 9.513, 6.379], [4.276, 4.064, 12.268], [10.054, 8.089, 12.749], [0.632, 9.289, 12.551], [0.396, 1.271, 11.565], [8.956, 1.147, 9.368], [2.65, 5.409, 5.582], [6.499, 6.269, 8.551], [6.303, 2.049, 9.862], [4.184, 0.282, 6.004], [2.167, 3.931, 6.123], [0.981, 5.668, 9.628], [8.343, 9.506, 8.021], [10.048, 2.59, 7.456], [7.693, 6.782, 9.55], [5.623, 1.851, 12.351], [9.527, 10.202, 8.918], [7.899, 5.648, 10.719], [0.786, 3.398, 5.42], [3.56, 5.305, 11.54], [0.696, 10.278, 11.218], [10.038, 9.524, 10.27], [3.84, 8.417, 10.605], [0.629, 5.68, 11.211], [2.064, 4.099, 7.757], [3.364, 9.593, 9.577], [3.602, 8.441, 13.453], [1.741, 9.798, 5.784], [8.646, 4.2, 10.85], [8.673, 8.107, 7.226], [3.147, 9.31, 7.982], [10.356, 7.024, 11.564], [5.883, 8.774, 12.347], [7.317, 9.083, 11.655], [3.262, 2.797, 5.718], [2.335, 5.307, 8.828], [7.334, 8.171, 10.306], [7.445, 0.202, 11.466], [6.888, 1.716, 11.338], [8.515, 8.624, 12.634], [0.245, 10.005, 6.318], [3.774, 3.582, 22.764], [4.374, 10.59, 19.088], [5.504, 3.469, 15.238], [1.333, 3.581, 22.825], [8.906, 1.556, 18.606], [2.482, 5.331, 22.399], [8.982, 8.83, 20.811], [3.998, 9.144, 15.315], [-0.106, 7.08, 21.301], [9.023, 10.586, 22.761], [4.762, 5.406, 17.097], [4.861, 3.583, 19.151], [2.769, 9.251, 16.805], [5.207, 8.43, 16.762], [4.471, 10.936, 15.04], [9.022, 3.585, 22.763], [6.581, 3.583, 22.818], [2.481, 1.83, 22.398], [6.262, 1.833, 21.0], [10.22, 7.028, 19.25], [7.728, 5.332, 22.392], [3.545, 5.456, 18.737], [1.332, 10.579, 22.824], [-0.105, 3.582, 21.295], [8.985, 1.839, 20.807], [3.854, 2.36, 15.086], [3.441, 1.9, 18.754], [7.954, 10.255, 18.26], [1.75, 1.514, 17.902], [9.846, 1.912, 16.897], [2.481, 8.829, 22.401], [10.034, 5.352, 16.844], [0.894, 3.176, 17.222], [5.143, 7.083, 21.291], [6.258, 5.333, 21.001], [7.729, 8.832, 22.393], [10.159, 7.342, 14.172], [5.877, 3.534, 17.295], [3.734, 1.833, 20.813], [7.244, 2.234, 17.727], [6.582, 7.083, 22.816], [3.775, 10.585, 22.77], [9.349, 8.885, 18.65], [3.733, 8.837, 20.814], [6.311, 6.756, 17.299], [7.731, 1.833, 22.39], [1.01, 1.832, 21.009], [-0.103, 10.58, 21.294], [9.965, 8.687, 16.726], [9.103, 5.42, 18.676], [5.17, 7.145, 19.105], [5.144, 3.582, 21.292], [2.104, 3.152, 15.642], [7.233, 4.964, 17.978], [9.98, 3.562, 19.042], [1.008, 5.333, 21.013], [1.334, 7.08, 22.831], [3.777, 7.083, 22.767], [10.304, 10.577, 19.215], [6.582, 10.583, 22.819], [2.293, 3.956, 18.501], [2.602, 7.141, 18.615], [8.979, 5.338, 20.808], [3.73, 5.337, 20.811], [9.023, 7.082, 22.772], [8.128, 7.289, 17.98], [1.01, 8.827, 21.012], [3.833, 8.698, 18.488], [5.143, 10.584, 21.295], [9.316, 7.002, 15.926], [7.372, 6.736, 15.551], [6.259, 8.834, 21.002], [7.277, 10.836, 15.949], [6.633, 5.046, 13.648], [0.787, 10.484, 15.73], [3.132, 1.972, 13.173], [4.388, 2.119, 17.06], [0.198, 2.496, 13.45]]}, "run_times": ["melt and quench of 2 cells with the learned potential PET-MAD, 64 runs (150 atoms): 1,851 to 4,333 s each on 4 vCPUs (AMD EPYC, Intel Xeon).", "r²SCAN relaxation, 127 runs (150 atoms): 107 to 1,980 s each on 16 vCPUs (AMD EPYC, Intel Xeon).", "HSE06 single point, 4 runs (150 atoms): 478 to 861 s each on 16 vCPUs (AMD EPYC, Intel Xeon)."]}